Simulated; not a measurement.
{"formula": "Cs8ZrMo6O24", "space_group": "C2/m", "property": "orbital make-up of the electronic states", "method": {"name": "r²SCAN, with Löwdin's projections of the states", "program": "our DFT code", "known_error": "In our tests on 61 crystals, our DFT code and VASP agreed within 0.05 eV on a centre and 1 point on a share nine times in ten, but another choice of orbitals often changes a share by 10 to 60% of itself, and typically moves a centre by 0.1 eV, or by 0.3 for an early metal's d and 0.7 for a metal's p."}, "notes": ["Our DFT code projects the states on free atoms' orbitals, made orthogonal by Löwdin's method, and our own script averages over energy, so counts and shares are approximate.", "A shell's centre is the mean energy of the middle 80% of its filled states, over all its element's atoms, and its marks are the means around their 10% and 90% points. Its count includes its share of the bonds, so a formally empty shell has one too.", "What a shell has below the lowest energy that is counted, as in the 2s bands of N, O and F, is left out, so its count can be short.", "Energies are from the valence-band top, and states are counted down to −12 eV, or −17 for Cs 5p. A shell may have gaps between its marks, so its centre is a mean and needn't be a level. Weight in a distant band can pull a mark far out, and the centre too.", "The shares of the highest filled and the lowest empty state are means over any states that are degenerate with them. Those within 0.3 eV can differ, since a flatter band nearby can outweigh that state.", "The rest of the states lies in shells that aren't named, such as most elements' outer s, or in no orbital, as between the atoms. Most metals' empty p shells aren't projected on, so their neighbours' counts and shares take in part of that weight.", "The empty d shell of Cs isn't projected on, so the other atoms' shares take in part of that weight.", "These states are calculated without spin–orbit coupling, which would split Cs 5p.", "The remaining notes are on the crystal's structure and ground state.", "In a wide-gap oxide of Ti, V, Nb, Ta, Mo or W, the gap in r²SCAN is typically 0 to 15% below the measured edge of absorption, by our tests."], "structure": {"cell": {"a": 10.401, "b": 19.494, "c": 8.353, "beta": 108.85}, "sites": [["Cs", "4g", 0, 0.3358, 0], ["Cs", "4i", 0.2115, 0, 0.1477], ["Cs", "8j", 0.1916, 0.327, 0.6108], ["Zr", "2c", 0, 0, 0.5], ["Mo", "4i", 0.3802, 0, 0.7037], ["Mo", "8j", 0.1013, 0.154, 0.7821], ["O", "4i", 0.2112, 0, 0.5382], ["O", "4i", 0.353, 0, 0.8984], ["O", "8j", 0.0091, 0.2242, 0.2738], ["O", "8j", 0.0138, 0.0746, 0.6863], ["O", "8j", 0.0242, 0.4277, 0.312], ["O", "8j", 0.1693, 0.1459, 0.0026], ["O", "8j", 0.2342, 0.171, 0.704]], "relaxed_in": "r²SCAN", "starting_structure": "a measured one from the Crystallography Open Database"}, "values": {"filled_shells": {"Cs 5p": {"electrons_per_atom": 5.9, "centre_eV": -5.8, "lower_mark_eV": -6.4, "upper_mark_eV": -4.7}, "Zr 4d": {"electrons_per_atom": 1.7, "centre_eV": -3.04, "lower_mark_eV": -4.3, "upper_mark_eV": -1.4}, "Mo 4d": {"electrons_per_atom": 3.5, "centre_eV": -3.15, "lower_mark_eV": -4.0, "upper_mark_eV": -2.6}, "O 2p": {"electrons_per_atom": 4.8, "centre_eV": -1.56, "lower_mark_eV": -3.6, "upper_mark_eV": -0.3}}, "shares_within_0.3_eV_of_the_valence_band_top_percent": {"O 2p": 97, "the rest": 2}, "shares_within_0.3_eV_of_the_conduction_band_bottom_percent": {"Mo 4d": 42, "Zr 4d": 26, "O 2p": 25, "the rest": 7}, "shares_of_the_highest_filled_state_percent": {"O 2p": 97, "the rest": 2}, "shares_of_the_lowest_empty_state_percent": {"Mo 4d": 44, "O 2p": 25, "Zr 4d": 23, "the rest": 8}}, "ground_state": {"method": "r²SCAN", "program": "our DFT code", "energy_above_hull_meV_per_atom": 0, "magnetic_order": "none"}, "notes_on_the_results": {"notes": ["The highest energy at which Cs 5p holds most of the states is −5.28 eV, and the next band begins 0.90 eV above that."]}, "run_times": {"this_property": ["Our DFT code, r²SCAN single point with density of states (39 atoms, 36 k-points, 7×7×7 k-mesh for the density of states): 2.4 min on 16 vCPUs (AMD EPYC)."]}}